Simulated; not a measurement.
{"material": "Fm-3m TaN(100) on I4₁/amd YSi₂(001)", "family": "joints between two conductors", "design": {"substrate": "YSi2", "film": "TaN Fm-3m", "fit": 1}, "method": "One abrupt interface between two stoichiometric slabs in vacuum, at 0 K, with the film strained to the substrate. Each crystal was relaxed beforehand in r²SCAN+rVV10 in VASP. The learned potential PET-MAD ranked its faces and endings, and with D3 chose the arrangement, and but for a ferromagnet set the film's thinning and inner displacements and each slab's far face, which DFT holds as they are. r²SCAN+rVV10 in our DFT code (PAW, 480 eV, dipole correction) relaxed up to 6 Å on each side of the interface, and the same atoms of each slab alone, for up to three pairs of endings. The values are those of the pair with the highest work of separation less what its two cuts cost in the potential.", "check_against_measurements": {"summary": "The works were compared with published values for 30 pairs. The 6 pairs of solid elements, whose values rest on estimated surface energies, were 0.27 J/m² off (root mean square), but the 24 of a metal on a carbide, nitride or boride, mostly measured as liquid drops and then raised by 28% (the median by which the solid metals' calculated surface energies exceed their liquids' measured surface tensions), were 1.3 J/m² too high on average, and their differences hardly beat predicting none (1.15 against 1.26 J/m²). The work functions of 41 faces, nearly all of elements, were 0.31 eV off, and 0.11 eV too low on average. Works between other compounds, and the distance, are unchecked. About a fifth of the library was added after this comparison: most of its magnets, ordered alloys and semimetals, every crystal of over 24 atoms, and those with Pr, Nd or a noble gas.", "properties": {"work of separation": {"bar": "missed, with an error in a change of 1.18 J/m², against a bar of 0.45 and 1.44 for predicting no change", "least_change_taken_as_resolved": "1.45 J/m²"}, "contact potential": {"bar": "missed, with an error in a change of 0.41 eV, against a bar of 0.30 and 0.82 for predicting no change", "least_change_taken_as_resolved": "0.45 eV"}}}, "warnings": ["Nothing tests whether the two crystals would react, or whether this interface could be grown. Other faces, endings or oxygen contents can give very different values."], "substrate": {"formula": "YSi2", "space_group": "I4_1/amd", "lattice_lengths_A": [3.953, 3.953, 14.593], "face": "(001)", "cells_in_the_ending": 1, "outer_planes_before_relaxing": "Si, Y at 1.2 Å, Si at 2.4 Å", "bare_work_function_eV": 4.53}, "film": {"formula": "TaN", "space_group": "Fm-3m", "lattice_lengths_A": [4.389, 4.389, 4.389], "face": "(100)", "cells_in_the_ending": 1, "outer_planes_before_relaxing": "TaN, TaN at 2.2 Å", "bare_work_function_eV": 3.1}, "fit": "8 cells of TaN(100) on 5 of YSi₂(001), with [010] along [2-10], in 78.1 Å² and 156 atoms; the film is strained by +0.7% and +0.7% in the plane and +0.0% along its normal", "values": {"work_of_separation_J_per_m2": 1.87, "shortest_distance_across_A": 2.23, "contact_potential_eV": -1.43}, "standard_errors": {}, "definitions": {"work_of_separation_J_per_m2": "The energy to part the interface into two relaxed slabs, with the film still strained.", "shortest_distance_across_A": "The shortest distance between an atom of the substrate and one of the film.", "contact_potential_eV": "The film's work function less the substrate's, on the bare faces that join."}, "search": ["the learned potential PET-MAD, with D3's dispersion, relaxed 32 placings, and has a work of separation of 1.61 J/m² for this one", "YSi₂ ends, before relaxing and in one cell of its face, in Si, Y at 1.2 Å, Si at 2.4 Å", "TaN ends, before relaxing and in one cell of its face, in TaN, TaN at 2.2 Å"], "other_endings": [], "bonding": "shortest distance across 2.23 Å (N–Si, the film's atom first); contacts within 1.17 times their covalent radii and 0.7 Å of both atoms' shortest: N–Y 1.3 per nm² at 2.40 Å, Ta–Si 15.4 per nm² at 2.57–2.75 Å, Ta–Y 1.3 per nm² at 3.38 Å", "structure": {"cell_A": [[3.953, 7.905, 0.0], [-7.905, 3.953, 0.0], [0.0, 0.0, 40.32]], "symbols": "Si Y Si Si Y Si Si Y Si Si Y Si Si Y Si Si Y Si Si Y Si Si Y Si Si Y Si Si Y Si Si Y Si Si Y Si Si Y Si Si Y Si Si Y Si Si Y Si Si Y Si Si Y Si Si Y Si Si Y Si Ta N Ta N Ta N Ta N Ta N Ta N Ta N Ta N Ta N Ta N Ta N Ta N Ta N Ta N Ta N Ta N Ta N Ta N Ta N Ta N Ta N Ta N Ta N Ta N Ta N Ta N Ta N Ta N Ta N Ta N Ta N Ta N Ta N Ta N Ta N Ta N Ta N Ta N Ta N Ta N Ta N Ta N Ta N Ta N Ta N Ta N Ta N Ta N", "substrate_atoms": 60, "positions_from_the_learned_potential_A": [[-1.97, 3.95, 6.97], [-3.95, 5.93, 8.06], [-1.97, 3.95, 9.26], [-1.97, 5.93, 10.5], [-3.95, 3.95, 11.7], [-1.98, 5.93, 12.81], [-3.95, 5.93, 14.06], [-1.97, 3.96, 15.23], [-3.96, 5.93, 16.38], [-4.1, 3.97, 17.62], [-1.88, 5.94, 18.65], [0.41, 7.85, 19.86], [-1.97, 7.9, 6.97], [-3.95, 9.88, 8.06], [-1.97, 7.9, 9.26], [-1.97, 9.88, 10.5], [-3.95, 7.9, 11.7], [-1.98, 9.88, 12.81], [-3.95, 9.88, 14.06], [-1.95, 7.9, 15.18], [-3.89, 9.86, 16.41], [-3.84, 7.89, 17.62], [-1.97, 9.88, 19.54], [-3.89, 4.28, 19.87], [-5.93, 3.95, 6.97], [0.0, 1.97, 8.06], [-5.93, 3.95, 9.26], [-5.93, 5.93, 10.5], [-3.95, 11.86, 11.7], [-5.93, 5.93, 12.81], [0.0, 1.98, 14.06], [-5.95, 3.96, 15.17], [-0.04, 1.96, 16.41], [-3.94, 11.82, 17.63], [-6.05, 5.9, 18.72], [-3.99, 7.55, 19.87], [-5.93, 7.9, 6.97], [0.0, 5.93, 8.06], [-5.93, 7.9, 9.26], [1.98, 5.93, 10.5], [-0.0, 3.95, 11.7], [1.98, 5.93, 12.81], [0.0, 5.93, 14.06], [1.97, 3.95, 15.22], [0.05, 5.93, 16.4], [-0.0, 3.94, 17.67], [2.01, 5.76, 18.69], [3.52, 7.96, 19.87], [1.98, 7.9, 6.97], [0.0, 9.88, 8.06], [1.98, 7.9, 9.26], [-1.97, 1.97, 10.5], [-0.0, 7.9, 11.7], [-1.98, 1.98, 12.81], [-3.95, 1.98, 14.06], [1.98, 7.91, 15.2], [-0.06, 9.91, 16.41], [-0.02, 7.94, 17.61], [-2.03, 2.14, 18.68], [-0.02, 3.98, 20.25], [1.94, 7.84, 33.0], [-0.03, 8.83, 33.35], [0.01, 8.86, 31.08], [1.99, 7.88, 30.83], [1.92, 7.85, 28.63], [-0.06, 8.84, 28.82], [0.13, 8.94, 26.55], [2.16, 7.96, 26.55], [1.85, 7.95, 24.42], [-0.14, 8.9, 24.33], [0.06, 8.94, 22.15], [2.0, 7.94, 22.35], [-0.03, 3.89, 33.0], [-2.01, 4.88, 33.35], [-1.96, 4.91, 31.08], [0.01, 3.92, 30.83], [-0.05, 3.9, 28.63], [-2.04, 4.89, 28.82], [-1.8, 4.97, 26.55], [0.21, 3.99, 26.55], [-0.09, 3.99, 24.42], [-2.08, 4.93, 24.28], [-2.09, 4.82, 21.79], [-0.02, 4.0, 22.32], [-4.97, 8.83, 33.0], [0.96, 5.87, 33.35], [1.0, 5.9, 31.08], [-4.93, 8.86, 30.83], [-5.0, 8.84, 28.63], [0.92, 5.88, 28.82], [0.89, 6.11, 26.56], [-5.05, 9.13, 26.49], [-4.88, 8.84, 24.35], [1.04, 5.89, 24.28], [0.81, 6.07, 21.8], [-5.08, 9.08, 22.26], [-2.01, 9.82, 33.0], [-3.98, 10.81, 33.35], [-3.94, 10.84, 31.08], [-1.97, 9.85, 30.83], [-2.03, 9.83, 28.63], [-4.02, 10.82, 28.82], [-3.78, 10.95, 26.61], [-1.85, 9.89, 26.37], [-2.06, 9.92, 24.15], [-4.05, 10.91, 24.41], [-3.93, 10.88, 22.18], [-1.94, 9.89, 21.93], [-6.95, 4.88, 33.0], [-1.02, 1.92, 33.35], [-0.98, 1.94, 31.08], [-6.91, 4.91, 30.83], [-6.97, 4.89, 28.63], [-1.05, 1.92, 28.82], [-1.09, 2.16, 26.55], [-7.03, 5.17, 26.51], [-6.83, 4.9, 24.36], [-0.9, 1.92, 24.26], [-0.83, 1.91, 21.8], [-6.81, 5.1, 22.24], [-3.98, 5.87, 33.0], [-5.96, 6.86, 33.35], [-5.92, 6.88, 31.08], [-3.94, 5.9, 30.83], [-4.01, 5.88, 28.63], [-5.99, 6.86, 28.82], [-5.74, 6.98, 26.56], [-3.76, 5.92, 26.55], [-4.06, 5.96, 24.42], [-6.01, 6.97, 24.27], [-5.83, 7.14, 21.8], [-3.98, 5.96, 22.35], [-1.02, 6.85, 33.0], [-3.0, 7.84, 33.35], [-2.95, 7.87, 31.08], [-0.98, 6.89, 30.83], [-1.04, 6.87, 28.63], [-3.03, 7.85, 28.82], [-3.09, 8.05, 26.6], [-1.13, 7.11, 26.54], [-0.94, 6.82, 24.41], [-2.89, 7.85, 24.41], [-2.99, 7.96, 22.19], [-1.13, 6.82, 22.32], [-3.0, 2.9, 33.0], [-4.97, 3.89, 33.35], [-4.93, 3.92, 31.08], [-2.95, 2.93, 30.83], [-3.02, 2.91, 28.63], [-5.0, 3.9, 28.82], [-5.07, 4.09, 26.56], [-3.1, 3.16, 26.54], [-2.86, 2.87, 24.41], [-4.84, 3.88, 24.34], [-5.03, 4.01, 22.15], [-2.85, 2.87, 22.3]], "relaxed_positions_A": [[-1.97, 3.95, 6.97], [-3.95, 5.93, 8.06], [-1.97, 3.95, 9.26], [-1.97, 5.93, 10.5], [-3.95, 3.95, 11.7], [-1.98, 5.93, 12.81], [-3.95, 5.93, 14.06], [-1.99, 3.96, 15.23], [-3.97, 5.94, 16.38], [-4.06, 3.96, 17.62], [-1.96, 5.99, 18.63], [0.2, 7.81, 19.86], [-1.97, 7.9, 6.97], [-3.95, 9.88, 8.06], [-1.97, 7.9, 9.26], [-1.97, 9.88, 10.5], [-3.95, 7.9, 11.7], [-1.98, 9.88, 12.81], [-3.95, 9.88, 14.06], [-1.96, 7.9, 15.21], [-3.89, 9.9, 16.4], [-3.87, 7.93, 17.62], [-2.01, 9.91, 19.56], [-3.84, 4.18, 19.89], [-5.93, 3.95, 6.97], [0.0, 1.97, 8.06], [-5.93, 3.95, 9.26], [-5.93, 5.93, 10.5], [-3.95, 11.86, 11.7], [-5.93, 5.93, 12.81], [0.0, 1.98, 14.06], [-5.95, 3.96, 15.22], [-0.06, 1.97, 16.42], [-3.91, 11.83, 17.65], [-5.97, 5.91, 18.61], [-4.12, 7.73, 19.88], [-5.93, 7.9, 6.97], [0.0, 5.93, 8.06], [-5.93, 7.9, 9.26], [1.98, 5.93, 10.5], [0.0, 3.95, 11.7], [1.98, 5.93, 12.81], [0.0, 5.93, 14.06], [1.97, 3.95, 15.23], [0.01, 5.93, 16.41], [-0.02, 3.95, 17.69], [1.99, 5.88, 18.59], [3.59, 8.03, 19.91], [1.98, 7.9, 6.97], [0.0, 9.88, 8.06], [1.98, 7.9, 9.26], [-1.97, 1.97, 10.5], [0.0, 7.9, 11.7], [-1.98, 1.98, 12.81], [-3.95, 1.98, 14.06], [1.97, 7.91, 15.19], [-0.1, 9.9, 16.4], [-0.05, 7.95, 17.59], [-2.06, 2.04, 18.62], [-0.03, 3.97, 20.16], [1.97, 7.96, 32.99], [-0.0, 8.95, 33.34], [0.04, 8.98, 31.07], [2.01, 7.99, 30.82], [1.95, 7.97, 28.62], [-0.04, 8.96, 28.81], [0.0, 8.78, 26.54], [2.17, 8.05, 26.54], [1.82, 8.0, 24.43], [-0.15, 9.0, 24.33], [0.09, 8.97, 22.15], [1.97, 7.96, 22.34], [-0.0, 4.01, 32.99], [-1.98, 5.0, 33.34], [-1.94, 5.02, 31.07], [0.04, 4.04, 30.82], [-0.03, 4.02, 28.62], [-2.01, 5.0, 28.81], [-1.94, 4.8, 26.55], [0.22, 4.09, 26.57], [-0.08, 4.03, 24.48], [-2.05, 5.0, 24.3], [-2.04, 4.83, 21.81], [-0.03, 4.04, 22.39], [-4.95, 8.95, 32.99], [0.98, 5.98, 33.34], [1.03, 6.01, 31.07], [-4.9, 8.98, 30.82], [-4.97, 8.96, 28.62], [0.95, 5.99, 28.81], [0.91, 6.21, 26.57], [-5.05, 9.17, 26.49], [-4.89, 8.86, 24.36], [1.02, 5.96, 24.36], [0.78, 6.04, 21.71], [-5.17, 9.09, 22.29], [-1.98, 9.94, 32.99], [-3.96, 10.93, 33.34], [-3.91, 10.95, 31.07], [-1.94, 9.97, 30.82], [-2.0, 9.95, 28.62], [-3.99, 10.93, 28.81], [-3.77, 10.97, 26.6], [-1.94, 9.76, 26.4], [-2.07, 10.05, 24.19], [-4.11, 10.96, 24.43], [-3.98, 10.87, 22.23], [-1.96, 9.89, 21.95], [-6.92, 4.99, 32.99], [-0.99, 2.03, 33.34], [-0.95, 2.06, 31.07], [-6.88, 5.03, 30.82], [-6.94, 5.01, 28.62], [-1.03, 2.04, 28.81], [-1.06, 2.22, 26.53], [-7.01, 5.21, 26.53], [-6.86, 4.89, 24.41], [-0.92, 2.0, 24.26], [-0.88, 2.01, 21.84], [-6.86, 5.13, 22.31], [-3.96, 5.98, 32.99], [-5.93, 6.97, 33.34], [-5.89, 7.0, 31.07], [-3.92, 6.02, 30.82], [-3.98, 5.99, 28.62], [-5.97, 6.98, 28.81], [-5.73, 7.04, 26.57], [-3.88, 5.78, 26.52], [-4.03, 6.12, 24.41], [-6.02, 6.98, 24.3], [-5.92, 7.14, 21.8], [-3.98, 5.96, 22.31], [-0.99, 6.97, 32.99], [-2.97, 7.96, 33.34], [-2.92, 7.99, 31.07], [-0.95, 7.0, 30.82], [-1.02, 6.98, 28.62], [-3.0, 7.97, 28.81], [-3.15, 7.94, 26.59], [-1.24, 6.88, 26.53], [-0.92, 6.95, 24.42], [-2.85, 7.98, 24.42], [-3.04, 7.93, 22.21], [-1.11, 6.84, 22.35], [-2.97, 3.02, 32.99], [-4.95, 4.01, 33.34], [-4.9, 4.04, 31.07], [-2.93, 3.05, 30.82], [-2.99, 3.03, 28.62], [-4.98, 4.02, 28.81], [-5.15, 3.95, 26.55], [-3.2, 2.94, 26.56], [-2.86, 2.97, 24.45], [-4.81, 4.02, 24.36], [-5.06, 4.06, 22.18], [-2.87, 2.93, 22.33]], "largest_force_eV_per_A": 0.07}, "run_times": ["structure search with the learned potential PET-MAD and D3 (156 atoms): 305 s on 16 vCPUs (AMD EPYC).", "r²SCAN+rVV10 relaxation of a slab in our DFT code, 4 runs (60 to 156 atoms): 27 to 1,693 s each on 16 vCPUs (AMD EPYC, Intel Xeon).", "r²SCAN+rVV10 single point of a slab in our DFT code, 3 runs (60 to 156 atoms): 70 to 217 s each on 16 vCPUs (AMD EPYC, Intel Xeon)."]}